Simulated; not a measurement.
{"formula": "RbAlBP2O8(OH)", "space_group": "P2_1/c", "property": "electric field gradients and quadrupole couplings", "method": {"name": "r²SCAN", "program": "dft", "known_error": "In our tests on 74 crystals, 83 quadrupole couplings of various elements lay typically 10% from the measured ones, and within 25% four times in five, though small ones can be far off."}, "notes": ["The gradients are for atoms at rest. Vzz is the tensor's principal value of largest size. A coupling is the size of eQVzz/h, for the isotope's tabulated quadrupole moment Q (Stone, IAEA, INDC(NDS)-0833, 2021). A site's number counts its element's sites in the structure's order.", "Our tests had no ²H. Where water or a CH₃, NH₃ or NH₄ group turns, a measured coupling is an average, and can be far smaller.", "The remaining notes are on the crystal's structure and ground state.", "The gap in r²SCAN is typically 20 to 30% too narrow, by our tests."], "caution": "Some of these results are doubtful; see the notes after them.", "values": {"sites": {"Rb": {"Vzz_1e21_V_per_m2": 3.19, "asymmetry": 0.55, "isotope": "87Rb", "quadrupole_coupling_size_MHz": 10.3, "highest_NQR_line_MHz": 5.39}, "Al": {"Vzz_1e21_V_per_m2": -0.71, "asymmetry": 0.86, "Vzz_axis": "towards a neighbouring O", "isotope": "27Al", "quadrupole_coupling_size_MHz": 2.5, "highest_NQR_line_MHz": 0.677}, "H": {"Vzz_1e21_V_per_m2": 4.33, "asymmetry": 0.07, "isotope": "2H", "quadrupole_coupling_size_MHz": 0.299, "highest_NQR_line_MHz": 0.23}, "B": {"Vzz_1e21_V_per_m2": -0.24, "asymmetry": 0.11, "isotope": "11B", "quadrupole_coupling_size_MHz": 0.238, "highest_NQR_line_MHz": 0.119}, "P1": {"Vzz_1e21_V_per_m2": 3.09, "asymmetry": 0.3}, "P2": {"Vzz_1e21_V_per_m2": -3.22, "asymmetry": 0.48}, "O1": {"Vzz_1e21_V_per_m2": 9.7, "asymmetry": 0.14, "isotope": "17O", "quadrupole_coupling_size_MHz": 6.0, "highest_NQR_line_MHz": 1.79}, "O2": {"Vzz_1e21_V_per_m2": 9.66, "asymmetry": 0.3, "isotope": "17O", "quadrupole_coupling_size_MHz": 5.98, "highest_NQR_line_MHz": 1.76}, "O3": {"Vzz_1e21_V_per_m2": 10.1, "asymmetry": 0.21, "isotope": "17O", "quadrupole_coupling_size_MHz": 6.22, "highest_NQR_line_MHz": 1.85}, "O4": {"Vzz_1e21_V_per_m2": 11.0, "asymmetry": 0.67, "isotope": "17O", "quadrupole_coupling_size_MHz": 6.8, "highest_NQR_line_MHz": 1.9}, "O5": {"Vzz_1e21_V_per_m2": 13.0, "asymmetry": 0.94, "isotope": "17O", "quadrupole_coupling_size_MHz": 8.02, "highest_NQR_line_MHz": 2.14}, "O6": {"Vzz_1e21_V_per_m2": 9.57, "asymmetry": 0.35, "isotope": "17O", "quadrupole_coupling_size_MHz": 5.93, "highest_NQR_line_MHz": 1.74}, "O7": {"Vzz_1e21_V_per_m2": 9.43, "asymmetry": 0.33, "isotope": "17O", "quadrupole_coupling_size_MHz": 5.84, "highest_NQR_line_MHz": 1.72}, "O8": {"Vzz_1e21_V_per_m2": 12.0, "asymmetry": 0.4, "isotope": "17O", "quadrupole_coupling_size_MHz": 7.44, "highest_NQR_line_MHz": 2.17}, "O9": {"Vzz_1e21_V_per_m2": 12.0, "asymmetry": 0.41, "isotope": "17O", "quadrupole_coupling_size_MHz": 7.42, "highest_NQR_line_MHz": 2.16}}}, "structure": {"cell": {"a": 9.281, "b": 8.411, "c": 9.417, "beta": 103.74}, "sites": [["Rb", "4e", 0.19, 0.1078, 0.0608], ["Al", "4e", 0.2016, 0.6532, 0.9322], ["H", "4e", 0.3907, 0.0639, 0.5004], ["B", "4e", 0.3351, 0.0514, 0.7001], ["P", "4e", 0.0704, 0.565, 0.2056], ["P", "4e", 0.414, 0.7639, 0.2231], ["O", "4e", 0.0789, 0.5132, 0.8049], ["O", "4e", 0.0809, 0.6541, 0.0677], ["O", "4e", 0.1029, 0.6698, 0.3416], ["O", "4e", 0.1909, 0.0717, 0.7339], ["O", "4e", 0.3061, 0.0369, 0.5382], ["O", "4e", 0.3432, 0.6304, 0.8179], ["O", "4e", 0.3422, 0.719, 0.5622], ["O", "4e", 0.4176, 0.1961, 0.7491], ["O", "4e", 0.4162, 0.5872, 0.2727]], "relaxed_in": "r²SCAN", "starting_structure": "a measured one from the Crystallography Open Database"}, "ground_state": {"method": "r²SCAN", "program": "dft", "energy_above_hull_meV_per_atom": 0, "magnetic_order": "none"}, "notes_on_the_results": {"notes": ["By Löwdin's projections, Al's p orbital along the axis of Vzz holds 0.42 electrons, and the two across it 0.41 each on average. These counts move charge from anions to cations, so they compare only between sites with like neighbours, and to about 0.03 electron. In our tests an imbalance of under 0.2 electron followed the gradient poorly.", "Where the asymmetry is near 1, Vzz's sign and axis say little."]}, "run_times": {"this_property": ["r²SCAN single point with electric field gradients (60 atoms, 60 k-points): 23 s on 16 vCPUs (AMD EPYC).", "r²SCAN single point (60 atoms, 60 k-points): 42 s on 16 vCPUs (AMD EPYC).", "Together these used 17 vCPU-minutes."]}}